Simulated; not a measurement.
{"formula": "SrGe(PO4)2", "space_group": "C2/m", "property": "electric field gradients and quadrupole couplings", "method": {"name": "r²SCAN", "program": "dft", "known_error": "In our tests on 74 crystals, 83 quadrupole couplings of various elements lay typically 10% from the measured ones, and within 25% four times in five, though small ones can be far off."}, "notes": ["The gradients are for atoms at rest. Vzz is the tensor's principal value of largest size. A coupling is the size of eQVzz/h, for the isotope's tabulated quadrupole moment Q (Stone, IAEA, INDC(NDS)-0833, 2021). A site's number counts its element's sites in the structure's order.", "The remaining notes are on the crystal's structure and ground state.", "A measured crystal that otherwise matches it is reported with a distortion to a lower symmetry, which the calculated one lacks.", "The gap in r²SCAN is typically 20 to 30% too narrow, by our tests."], "values": {"sites": {"Sr": {"Vzz_1e21_V_per_m2": -7.85, "asymmetry": 0.22, "isotope": "87Sr", "quadrupole_coupling_size_MHz": 57.9, "highest_NQR_line_MHz": 9.61}, "Ge": {"Vzz_1e21_V_per_m2": -3.81, "asymmetry": 0.32, "isotope": "73Ge", "quadrupole_coupling_size_MHz": 18.1, "highest_NQR_line_MHz": 2.98}, "P": {"Vzz_1e21_V_per_m2": -3.01, "asymmetry": 0.01}, "O1": {"Vzz_1e21_V_per_m2": 13.0, "asymmetry": 0.43, "Vzz_axis": "at 17° to its shortest bond (to P)", "isotope": "17O", "quadrupole_coupling_size_MHz": 8.03, "highest_NQR_line_MHz": 2.33}, "O2": {"Vzz_1e21_V_per_m2": 7.76, "asymmetry": 0.12, "Vzz_axis": "towards a neighbouring P", "isotope": "17O", "quadrupole_coupling_size_MHz": 4.8, "highest_NQR_line_MHz": 1.44}, "O3": {"Vzz_1e21_V_per_m2": 11.2, "asymmetry": 0.48, "Vzz_axis": "at 18° to its shortest bond (to P)", "isotope": "17O", "quadrupole_coupling_size_MHz": 6.96, "highest_NQR_line_MHz": 2.0}}}, "structure": {"cell": {"a": 7.849, "b": 5.091, "c": 7.349, "beta": 94.32}, "sites": [["Sr", "2a", 0, 0, 0], ["Ge", "2c", 0, 0, 0.5], ["P", "4i", 0.3681, 0, 0.7068], ["O", "4i", 0.2319, 0, 0.5476], ["O", "4i", 0.3089, 0, 0.8971], ["O", "8j", 0.0181, 0.252, 0.3131]], "relaxed_in": "r²SCAN", "starting_structure": "a calculated one from the Materials Project"}, "ground_state": {"method": "r²SCAN", "program": "dft", "energy_above_hull_meV_per_atom": 0, "magnetic_order": "none"}, "notes_on_the_results": {"notes": ["By Löwdin's projections, O1's p orbital along the axis of Vzz holds 1.50 electrons, and the two across it 1.81 each on average; O2's p orbital along the axis of Vzz holds 1.56 electrons, and the two across it 1.76 each on average; O3's p orbital along the axis of Vzz holds 1.51 electrons, and the two across it 1.79 each on average. These counts move charge from anions to cations, so they compare only between sites with like neighbours, and to about 0.03 electron. They can explain a change of tens of percent in a gradient, but no smaller one."]}, "run_times": {"this_property": ["r²SCAN single point with electric field gradients (12 atoms, 288 k-points): 7 s on 4 vCPUs (AMD EPYC).", "r²SCAN single point (12 atoms, 288 k-points): 10 s on 4 vCPUs (AMD EPYC).", "Together these used 68 vCPU-seconds."]}}